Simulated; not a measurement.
{"material": "amorphous Ti₀.₆Si₀.₄O₂ on 4H-SiC", "family": "amorphous insulators on GaN and silicon carbide", "design": {"channel": "4H-SiC", "host": "Ti", "guest": "Si", "share": 0.4, "nitrogen": 0}, "what": "one periodic stack of amorphous Ti₀.₆Si₀.₄O₂ and 4H-SiC(0001), with two interfaces", "formula": "Ti21C120H24O82Si134", "method": "Quenched from the melt with the learned potential PET-MAD, and partly relaxed in r²SCAN with the channel's inner planes held. The barriers use this stack's line-up, HSE06 edges for the channel, and dielectric-dependent PBE0 edges for the vibrating glass. The channel is two mirrored halves, whose backs are capped with hydrogen and face each other across a gap.", "check_against_measurements": {"summary": "Barriers for holes were compared with 18 photoemission values from three groups, mostly of simple oxides on GaN. A change of insulator within one group's values was 0.63 eV off, against 1.03 eV for predicting no change, but among the metal oxides alone it was hardly better than predicting no change. Barriers for electrons failed the same check (1.6 eV off, no better than no change), and oxynitrides, the interface's own dipole and the other properties are unchecked.", "properties": {"barrier for holes": {"bar": "missed, with an error in a change of 0.63 eV, where 0.5 was allowed and predicting no change gives 1.03", "least_change_taken_as_resolved": "0.65 eV"}}, "failed": {"barrier for electrons": "an error in a change of 1.63 eV, against a bar of 0.50 and 1.60 for predicting no change"}}, "caveats": ["The hybrid's gaps of these glasses can miss those of real films by about 2 eV either way. Silica's is 9.9 eV against a measured 8.9 (Afanas'ev and Stesmans, 2000), and MgO's barriers on GaN are 2.3 eV for holes and 0.1 for electrons, against a measured 1.2 and 2.8 (Supardan and colleagues, 2019)."], "caution": "Some of these results are doubtful; see the notes after them.", "quench_ps": 13.8, "barriers_ev": {"electrons": 0.55, "holes": 2.432}, "r2scan_gap_at_one_k_point_ev": 1.895, "largest_force_left_ev_angstrom": 0.061, "structure_from_learned_potential": {"lattice_angstrom": [[9.228, 5.328, 0.0], [-9.228, 5.328, 0.0], [0.0, 0.0, 48.209]], "sites_fractional": [["Si", 0.0023, 0.5074, 0.5669], ["Si", 0.1647, 0.8346, 0.5688], ["Si", 0.9942, 0.0064, 0.5716], ["Si", 0.1707, 0.3462, 0.5686], ["Si", 0.3351, 0.6754, 0.5689], ["Si", 0.335, 0.1709, 0.5692], ["Si", 0.5045, 0.5083, 0.5684], ["Si", 0.6657, 0.8366, 0.567], ["Si", 0.5051, 0.0018, 0.5693], ["Si", 0.6698, 0.3406, 0.5693], ["Si", 0.8337, 0.6729, 0.5667], ["Si", 0.8363, 0.1727, 0.5692], ["C", 0.1692, 0.6723, 0.5546], ["C", 0.3352, 0.0028, 0.5569], ["C", 0.1655, 0.1716, 0.5577], ["C", 0.3378, 0.5085, 0.5558], ["C", 0.5008, 0.8364, 0.5546], ["C", 0.501, 0.3382, 0.5562], ["C", 0.6675, 0.6713, 0.5537], ["C", 0.8327, 0.0048, 0.5557], ["C", 0.6691, 0.1724, 0.5566], ["C", 0.834, 0.5053, 0.5549], ["C", 0.0012, 0.8425, 0.5564], ["C", 0.0011, 0.3383, 0.5553], ["Si", 0.1675, 0.6678, 0.516], ["Si", 0.3337, 0.0003, 0.5169], ["Si", 0.1659, 0.167, 0.5172], ["Si", 0.3343, 0.5018, 0.5164], ["Si", 0.4998, 0.8335, 0.516], ["Si", 0.5002, 0.3341, 0.5166], ["Si", 0.6664, 0.6671, 0.5155], ["Si", 0.8335, 0.0008, 0.5164], ["Si", 0.6671, 0.1676, 0.5168], ["Si", 0.8331, 0.5006, 0.516], ["Si", 0.0003, 0.8357, 0.5167], ["Si", 0.0, 0.3338, 0.5162], ["C", 0.1667, 0.5, 0.5033], ["C", 0.3333, 0.8333, 0.5033], ["C", 0.1667, 1.0, 0.5033], ["C", 0.3333, 0.3333, 0.5033], ["C", 0.5, 0.6667, 0.5033], ["C", 0.5, 0.1667, 0.5033], ["C", 0.6667, 0.5, 0.5033], ["C", 0.8333, 0.8333, 0.5033], ["C", 0.6667, 1.0, 0.5033], ["C", 0.8333, 0.3333, 0.5033], ["C", 0.0, 0.6667, 0.5033], ["C", 0.0, 0.1667, 0.5033], ["Si", 0.1667, 0.5, 0.464], ["Si", 0.3333, 0.8333, 0.464], ["Si", 0.1667, 1.0, 0.464], ["Si", 0.3333, 0.3333, 0.464], ["Si", 0.5, 0.6667, 0.464], ["Si", 0.5, 0.1667, 0.464], ["Si", 0.6667, 0.5, 0.464], ["Si", 0.8333, 0.8333, 0.464], ["Si", 0.6667, 1.0, 0.464], ["Si", 0.8333, 0.3333, 0.464], ["Si", 0.0, 0.6667, 0.464], ["Si", 0.0, 0.1667, 0.464], ["C", 0.1667, 0.6667, 0.4509], ["C", 0.3333, 0.0, 0.4509], ["C", 0.1667, 0.1667, 0.4509], ["C", 0.3333, 0.5, 0.4509], ["C", 0.5, 0.8333, 0.4509], ["C", 0.5, 0.3333, 0.4509], ["C", 0.6667, 0.6667, 0.4509], ["C", 0.8333, 0.0, 0.4509], ["C", 0.6667, 0.1667, 0.4509], ["C", 0.8333, 0.5, 0.4509], ["C", 0.0, 0.8333, 0.4509], ["C", 0.0, 0.3333, 0.4509], ["Si", 0.1667, 0.6667, 0.4117], ["Si", 0.3333, 0.0, 0.4117], ["Si", 0.1667, 0.1667, 0.4117], ["Si", 0.3333, 0.5, 0.4117], ["Si", 0.5, 0.8333, 0.4117], ["Si", 0.5, 0.3333, 0.4117], ["Si", 0.6667, 0.6667, 0.4117], ["Si", 0.8333, 0.0, 0.4117], ["Si", 0.6667, 0.1667, 0.4117], ["Si", 0.8333, 0.5, 0.4117], ["Si", 0.0, 0.8333, 0.4117], ["Si", 0.0, 0.3333, 0.4117], ["C", 1.0, 0.5, 0.3988], ["C", 0.1667, 0.8333, 0.3988], ["C", 0.0, 0.0, 0.3988], ["C", 0.1667, 0.3333, 0.3988], ["C", 0.3333, 0.6667, 0.3988], ["C", 0.3333, 0.1667, 0.3988], ["C", 0.5, 0.5, 0.3988], ["C", 0.6667, 0.8333, 0.3988], ["C", 0.5, 1.0, 0.3988], ["C", 0.6667, 0.3333, 0.3988], ["C", 0.8333, 0.6667, 0.3988], ["C", 0.8333, 0.1667, 0.3988], ["Si", 1.0, 0.5, 0.3595], ["Si", 0.1667, 0.8333, 0.3595], ["Si", 0.0, 0.0, 0.3595], ["Si", 0.1667, 0.3333, 0.3595], ["Si", 0.3333, 0.6667, 0.3595], ["Si", 0.3333, 0.1667, 0.3595], ["Si", 0.5, 0.5, 0.3595], ["Si", 0.6667, 0.8333, 0.3595], ["Si", 0.5, 1.0, 0.3595], ["Si", 0.6667, 0.3333, 0.3595], ["Si", 0.8333, 0.6667, 0.3595], ["Si", 0.8333, 0.1667, 0.3595], ["C", 0.1667, 0.6667, 0.3464], ["C", 0.3333, 0.0, 0.3464], ["C", 0.1667, 0.1667, 0.3464], ["C", 0.3333, 0.5, 0.3464], ["C", 0.5, 0.8333, 0.3464], ["C", 0.5, 0.3333, 0.3464], ["C", 0.6667, 0.6667, 0.3464], ["C", 0.8333, 0.0, 0.3464], ["C", 0.6667, 0.1667, 0.3464], ["C", 0.8333, 0.5, 0.3464], ["C", 0.0, 0.8333, 0.3464], ["C", 0.0, 0.3333, 0.3464], ["H", 0.1667, 0.6667, 0.3243], ["H", 0.3333, 0.0, 0.3243], ["H", 0.1667, 0.1667, 0.3243], ["H", 0.3333, 0.5, 0.3243], ["H", 0.5, 0.8333, 0.3243], ["H", 0.5, 0.3333, 0.3243], ["H", 0.6667, 0.6667, 0.3243], ["H", 0.8333, 0.0, 0.3243], ["H", 0.6667, 0.1667, 0.3243], ["H", 0.8333, 0.5, 0.3243], ["H", 0.0, 0.8333, 0.3243], ["H", 0.0, 0.3333, 0.3243], ["Si", 0.0009, 0.5024, 0.0028], ["Si", 0.1657, 0.8362, 0.0015], ["Si", 0.9812, 0.987, 0.9963], ["Si", 0.165, 0.3368, 0.9995], ["Si", 0.3321, 0.6724, 0.9998], ["Si", 0.3352, 0.1708, 0.9977], ["Si", 0.5006, 0.4996, 0.9998], ["Si", 0.6602, 0.831, 0.0016], ["Si", 0.4992, 0.0032, 0.0005], ["Si", 0.6659, 0.3349, 0.0], ["Si", 0.8301, 0.6613, 0.0018], ["Si", 0.8391, 0.1763, 0.9996], ["C", 0.1668, 0.6703, 0.0142], ["C", 0.3332, 0.0046, 0.0131], ["C", 0.1597, 0.1622, 0.0091], ["C", 0.3336, 0.5029, 0.0119], ["C", 0.4974, 0.8358, 0.0136], ["C", 0.4988, 0.3337, 0.0134], ["C", 0.6649, 0.6661, 0.0138], ["C", 0.8293, 0.0023, 0.0121], ["C", 0.6681, 0.1689, 0.0123], ["C", 0.8316, 0.4976, 0.0144], ["C", 0.9961, 0.8331, 0.0124], ["C", 0.0024, 0.3358, 0.0148], ["Si", 0.1671, 0.6674, 0.0528], ["Si", 0.3337, 0.0015, 0.0521], ["Si", 0.1648, 0.1651, 0.0507], ["Si", 0.3333, 0.5005, 0.0517], ["Si", 0.4993, 0.8338, 0.0525], ["Si", 0.4997, 0.3332, 0.0521], ["Si", 0.666, 0.666, 0.0526], ["Si", 0.8334, 0.001, 0.0518], ["Si", 0.6671, 0.1671, 0.0519], ["Si", 0.8325, 0.4992, 0.0529], ["Si", 0.9994, 0.8341, 0.052], ["Si", 0.0005, 0.3333, 0.0529], ["C", 0.1667, 0.5, 0.0652], ["C", 0.3333, 0.8333, 0.0652], ["C", 0.1667, 1.0, 0.0652], ["C", 0.3333, 0.3333, 0.0652], ["C", 0.5, 0.6667, 0.0652], ["C", 0.5, 0.1667, 0.0652], ["C", 0.6667, 0.5, 0.0652], ["C", 0.8333, 0.8333, 0.0652], ["C", 0.6667, 1.0, 0.0652], ["C", 0.8333, 0.3333, 0.0652], ["C", 0.0, 0.6667, 0.0652], ["C", 0.0, 0.1667, 0.0652], ["Si", 0.1667, 0.5, 0.1045], ["Si", 0.3333, 0.8333, 0.1045], ["Si", 0.1667, 1.0, 0.1045], ["Si", 0.3333, 0.3333, 0.1045], ["Si", 0.5, 0.6667, 0.1045], ["Si", 0.5, 0.1667, 0.1045], ["Si", 0.6667, 0.5, 0.1045], ["Si", 0.8333, 0.8333, 0.1045], ["Si", 0.6667, 1.0, 0.1045], ["Si", 0.8333, 0.3333, 0.1045], ["Si", 0.0, 0.6667, 0.1045], ["Si", 0.0, 0.1667, 0.1045], ["C", 0.1667, 0.6667, 0.1175], ["C", 0.3333, 0.0, 0.1175], ["C", 0.1667, 0.1667, 0.1175], ["C", 0.3333, 0.5, 0.1175], ["C", 0.5, 0.8333, 0.1175], ["C", 0.5, 0.3333, 0.1175], ["C", 0.6667, 0.6667, 0.1175], ["C", 0.8333, 0.0, 0.1175], ["C", 0.6667, 0.1667, 0.1175], ["C", 0.8333, 0.5, 0.1175], ["C", 0.0, 0.8333, 0.1175], ["C", 0.0, 0.3333, 0.1175], ["Si", 0.1667, 0.6667, 0.1567], ["Si", 0.3333, 0.0, 0.1567], ["Si", 0.1667, 0.1667, 0.1567], ["Si", 0.3333, 0.5, 0.1567], ["Si", 0.5, 0.8333, 0.1567], ["Si", 0.5, 0.3333, 0.1567], ["Si", 0.6667, 0.6667, 0.1567], ["Si", 0.8333, 0.0, 0.1567], ["Si", 0.6667, 0.1667, 0.1567], ["Si", 0.8333, 0.5, 0.1567], ["Si", 0.0, 0.8333, 0.1567], ["Si", 0.0, 0.3333, 0.1567], ["C", 1.0, 0.5, 0.1696], ["C", 0.1667, 0.8333, 0.1696], ["C", 0.0, 0.0, 0.1696], ["C", 0.1667, 0.3333, 0.1696], ["C", 0.3333, 0.6667, 0.1696], ["C", 0.3333, 0.1667, 0.1696], ["C", 0.5, 0.5, 0.1696], ["C", 0.6667, 0.8333, 0.1696], ["C", 0.5, 1.0, 0.1696], ["C", 0.6667, 0.3333, 0.1696], ["C", 0.8333, 0.6667, 0.1696], ["C", 0.8333, 0.1667, 0.1696], ["Si", 1.0, 0.5, 0.2089], ["Si", 0.1667, 0.8333, 0.2089], ["Si", 0.0, 0.0, 0.2089], ["Si", 0.1667, 0.3333, 0.2089], ["Si", 0.3333, 0.6667, 0.2089], ["Si", 0.3333, 0.1667, 0.2089], ["Si", 0.5, 0.5, 0.2089], ["Si", 0.6667, 0.8333, 0.2089], ["Si", 0.5, 1.0, 0.2089], ["Si", 0.6667, 0.3333, 0.2089], ["Si", 0.8333, 0.6667, 0.2089], ["Si", 0.8333, 0.1667, 0.2089], ["C", 0.1667, 0.6667, 0.222], ["C", 0.3333, 0.0, 0.222], ["C", 0.1667, 0.1667, 0.222], ["C", 0.3333, 0.5, 0.222], ["C", 0.5, 0.8333, 0.222], ["C", 0.5, 0.3333, 0.222], ["C", 0.6667, 0.6667, 0.222], ["C", 0.8333, 0.0, 0.222], ["C", 0.6667, 0.1667, 0.222], ["C", 0.8333, 0.5, 0.222], ["C", 0.0, 0.8333, 0.222], ["C", 0.0, 0.3333, 0.222], ["H", 0.1667, 0.6667, 0.2442], ["H", 0.3333, 0.0, 0.2442], ["H", 0.1667, 0.1667, 0.2442], ["H", 0.3333, 0.5, 0.2442], ["H", 0.5, 0.8333, 0.2442], ["H", 0.5, 0.3333, 0.2442], ["H", 0.6667, 0.6667, 0.2442], ["H", 0.8333, 0.0, 0.2442], ["H", 0.6667, 0.1667, 0.2442], ["H", 0.8333, 0.5, 0.2442], ["H", 0.0, 0.8333, 0.2442], ["H", 0.0, 0.3333, 0.2442], ["O", 0.0361, 0.4262, 0.9217], ["Ti", 0.0044, 0.5593, 0.9008], ["O", 0.4249, 0.5325, 0.9161], ["O", 0.3981, 0.9935, 0.7429], ["Ti", 0.5591, 0.4432, 0.8427], ["O", 0.2882, 0.7886, 0.846], ["O", 0.3561, 0.1897, 0.964], ["Si", 0.3329, 0.1939, 0.8042], ["O", 0.6651, 0.82, 0.6013], ["O", 0.0437, 0.8137, 0.6548], ["O", 0.882, 0.5571, 0.6434], ["O", 0.8015, 0.0495, 0.6527], ["Si", 0.4009, 0.1124, 0.8572], ["O", 0.186, 0.7326, 0.917], ["Ti", 0.5582, 0.6794, 0.8963], ["O", 0.728, 0.2461, 0.652], ["O", 0.4778, 0.7847, 0.8823], ["Ti", 0.0533, 0.4765, 0.686], ["O", 0.8043, 0.252, 0.8252], ["O", 0.0089, 0.5226, 0.6002], ["O", 0.7143, 0.9142, 0.9196], ["O", 0.9212, 0.9381, 0.9631], ["Ti", 0.4652, 0.0733, 0.7092], ["Ti", 0.3051, 0.8316, 0.9458], ["O", 0.511, 0.5516, 0.7013], ["O", 0.7161, 0.6941, 0.9263], ["O", 0.7646, 0.0801, 0.8752], ["Si", 0.7695, 0.1551, 0.6736], ["O", 0.6787, 0.3523, 0.603], ["O", 0.3231, 0.4548, 0.6501], ["O", 0.0998, 0.8565, 0.7459], ["Si", 0.0142, 0.3643, 0.9524], ["O", 0.8856, 0.7793, 0.6999], ["O", 0.9418, 0.1501, 0.9176], ["O", 0.0254, 0.5881, 0.8149], ["O", 0.0099, 0.6016, 0.7038], ["Ti", 0.9505, 0.7046, 0.7258], ["O", 0.575, 0.9126, 0.8326], ["O", 0.3619, 0.0066, 0.9224], ["O", 0.4976, 0.3022, 0.6473], ["O", 0.8172, 0.68, 0.6005], ["Si", 0.9155, 0.1065, 0.626], ["O", 0.674, 0.1466, 0.9217], ["O", 0.7666, 0.5628, 0.7365], ["O", 0.5316, 0.5357, 0.6024], ["O", 0.4588, 0.3631, 0.8094], ["O", 0.2359, 0.7702, 0.6506], ["Si", 0.7715, 0.0818, 0.9084], ["Si", 0.3666, 0.1554, 0.6349], ["O", 0.0579, 0.2261, 0.6426], ["Ti", 0.6923, 0.3798, 0.6406], ["O", 0.2404, 0.0266, 0.871], ["O", 0.7154, 0.4931, 0.6796], ["Si", 0.7681, 0.8442, 0.9447], ["Ti", 0.1557, 0.7799, 0.8199], ["O", 0.019, 0.7304, 0.8828], ["O", 0.0488, 0.9637, 0.9138], ["O", 0.1838, 0.3827, 0.6015], ["O", 0.6654, 0.3357, 0.9659], ["Ti", 0.852, 0.6921, 0.666], ["O", 0.2199, 0.2435, 0.9161], ["Ti", 0.6157, 0.4623, 0.7111], ["Si", 0.6761, 0.6829, 0.6135], ["O", 0.5155, 0.2634, 0.714], ["Ti", 0.5221, 0.1584, 0.938], ["O", 0.339, 0.1753, 0.6028], ["Si", 0.4543, 0.8723, 0.8567], ["Si", 0.0657, 0.1195, 0.9041], ["O", 0.5212, 0.9825, 0.6023], ["Ti", 0.0672, 0.6586, 0.6276], ["Ti", 0.4161, 0.8416, 0.6297], ["O", 0.0961, 0.4873, 0.6471], ["O", 0.1562, 0.3535, 0.9651], ["O", 0.6465, 0.8146, 0.9681], ["O", 0.5729, 0.5916, 0.8658], ["O", 0.5284, 0.3371, 0.9236], ["O", 0.8793, 0.017, 0.8248], ["O", 0.9691, 0.0139, 0.606], ["O", 0.9629, 0.4592, 0.8689], ["O", 0.9137, 0.2837, 0.69], ["Ti", 0.0487, 0.0364, 0.8375], ["O", 0.1737, 0.8405, 0.9676], ["O", 0.8195, 0.6376, 0.9685], ["Ti", 0.8843, 0.4427, 0.8349], ["O", 0.2924, 0.9571, 0.6919], ["O", 0.1475, 0.8152, 0.6024], ["O", 0.3914, 0.0142, 0.6415], ["O", 0.248, 0.8516, 0.7877], ["O", 0.0474, 0.1168, 0.8711], ["O", 0.6305, 0.0733, 0.6945], ["Ti", 0.3775, 0.3622, 0.9359], ["Ti", 0.7072, 0.5118, 0.9413], ["O", 0.4792, 0.7655, 0.6568], ["O", 0.1876, 0.1824, 0.8177], ["O", 0.483, 0.284, 0.8646], ["O", 0.8316, 0.5094, 0.9181], ["O", 0.5035, 0.4894, 0.966], ["O", 0.7057, 0.6974, 0.6463], ["O", 0.2364, 0.5383, 0.6967], ["O", 0.8515, 0.1737, 0.6031], ["O", 0.334, 0.7008, 0.9663], ["O", 0.2906, 0.1135, 0.7743], ["Si", 0.2243, 0.9255, 0.6604], ["O", 0.3811, 0.0978, 0.8237], ["Ti", 0.7557, 0.0708, 0.8377], ["Ti", 0.4055, 0.5919, 0.6768], ["Ti", 0.1547, 0.8888, 0.8986], ["O", 0.4868, 0.0326, 0.8679], ["O", 0.0069, 0.495, 0.9693], ["O", 0.7399, 0.4871, 0.837], ["O", 0.2187, 0.0783, 0.6528], ["Si", 0.1689, 0.3915, 0.6344], ["O", 0.8733, 0.2137, 0.9661], ["Si", 0.2556, 0.9535, 0.7619], ["O", 0.0571, 0.8739, 0.828], ["O", 0.4889, 0.0061, 0.9663], ["O", 0.3367, 0.6944, 0.6031]]}, "structure_after_r2scan": {"lattice_angstrom": [[9.228, 5.328, 0.0], [-9.228, 5.328, 0.0], [0.0, 0.0, 48.209]], "sites_fractional": [["Si", 0.0023, 0.5028, 0.5667], ["Si", 0.1638, 0.8305, 0.5685], ["Si", 0.9948, 0.0021, 0.5706], ["Si", 0.1706, 0.3419, 0.5681], ["Si", 0.3343, 0.6713, 0.5683], ["Si", 0.3348, 0.1675, 0.5693], ["Si", 0.5043, 0.5045, 0.5681], ["Si", 0.6657, 0.8328, 0.567], ["Si", 0.5055, 0.998, 0.5693], ["Si", 0.6698, 0.3364, 0.569], ["Si", 0.8335, 0.6696, 0.5665], ["Si", 0.8368, 0.1687, 0.5689], ["C", 0.1685, 0.6688, 0.5543], ["C", 0.3351, 0.9997, 0.5571], ["C", 0.1662, 0.1686, 0.5574], ["C", 0.3376, 0.505, 0.5556], ["C", 0.5008, 0.8331, 0.5546], ["C", 0.5008, 0.3346, 0.5562], ["C", 0.6674, 0.6682, 0.5536], ["C", 0.8322, 0.0009, 0.5554], ["C", 0.6693, 0.1688, 0.5565], ["C", 0.8343, 0.5023, 0.555], ["C", 0.0011, 0.8388, 0.5561], ["C", 0.0013, 0.3347, 0.5551], ["Si", 0.1673, 0.6672, 0.5159], ["Si", 0.3338, 0.9996, 0.517], ["Si", 0.166, 0.1665, 0.5171], ["Si", 0.3344, 0.5013, 0.5163], ["Si", 0.4998, 0.8329, 0.516], ["Si", 0.5002, 0.3336, 0.5166], ["Si", 0.6664, 0.6668, 0.5154], ["Si", 0.8332, 1.0, 0.5163], ["Si", 0.6671, 0.1668, 0.5168], ["Si", 0.8331, 0.5001, 0.516], ["Si", 0.0003, 0.835, 0.5165], ["Si", 1.0, 0.3332, 0.5162], ["C", 0.1667, 0.5, 0.5033], ["C", 0.3333, 0.8333, 0.5033], ["C", 0.1667, 1.0, 0.5033], ["C", 0.3333, 0.3333, 0.5033], ["C", 0.5, 0.6667, 0.5033], ["C", 0.5, 0.1667, 0.5033], ["C", 0.6667, 0.5, 0.5033], ["C", 0.8333, 0.8333, 0.5033], ["C", 0.6667, 1.0, 0.5033], ["C", 0.8333, 0.3333, 0.5033], ["C", 0.0, 0.6667, 0.5033], ["C", 0.0, 0.1667, 0.5033], ["Si", 0.1667, 0.5, 0.464], ["Si", 0.3333, 0.8333, 0.464], ["Si", 0.1667, 1.0, 0.464], ["Si", 0.3333, 0.3333, 0.464], ["Si", 0.5, 0.6667, 0.464], ["Si", 0.5, 0.1667, 0.464], ["Si", 0.6667, 0.5, 0.464], ["Si", 0.8333, 0.8333, 0.464], ["Si", 0.6667, 1.0, 0.464], ["Si", 0.8333, 0.3333, 0.464], ["Si", 0.0, 0.6667, 0.464], ["Si", 0.0, 0.1667, 0.464], ["C", 0.1667, 0.6667, 0.4509], ["C", 0.3333, 0.0, 0.4509], ["C", 0.1667, 0.1667, 0.4509], ["C", 0.3333, 0.5, 0.4509], ["C", 0.5, 0.8333, 0.4509], ["C", 0.5, 0.3333, 0.4509], ["C", 0.6667, 0.6667, 0.4509], ["C", 0.8333, 0.0, 0.4509], ["C", 0.6667, 0.1667, 0.4509], ["C", 0.8333, 0.5, 0.4509], ["C", 0.0, 0.8333, 0.4509], ["C", 0.0, 0.3333, 0.4509], ["Si", 0.1667, 0.6667, 0.4117], ["Si", 0.3333, 0.0, 0.4117], ["Si", 0.1667, 0.1667, 0.4117], ["Si", 0.3333, 0.5, 0.4117], ["Si", 0.5, 0.8333, 0.4117], ["Si", 0.5, 0.3333, 0.4117], ["Si", 0.6667, 0.6667, 0.4117], ["Si", 0.8333, 0.0, 0.4117], ["Si", 0.6667, 0.1667, 0.4117], ["Si", 0.8333, 0.5, 0.4117], ["Si", 0.0, 0.8333, 0.4117], ["Si", 0.0, 0.3333, 0.4117], ["C", 1.0, 0.5, 0.3988], ["C", 0.1667, 0.8333, 0.3988], ["C", 0.0, 0.0, 0.3988], ["C", 0.1667, 0.3333, 0.3988], ["C", 0.3333, 0.6667, 0.3988], ["C", 0.3333, 0.1667, 0.3988], ["C", 0.5, 0.5, 0.3988], ["C", 0.6667, 0.8333, 0.3988], ["C", 0.5, 1.0, 0.3988], ["C", 0.6667, 0.3333, 0.3988], ["C", 0.8333, 0.6667, 0.3988], ["C", 0.8333, 0.1667, 0.3988], ["Si", 1.0, 0.5, 0.3595], ["Si", 0.1667, 0.8333, 0.3595], ["Si", 0.0, 0.0, 0.3595], ["Si", 0.1667, 0.3333, 0.3595], ["Si", 0.3333, 0.6667, 0.3595], ["Si", 0.3333, 0.1667, 0.3595], ["Si", 0.5, 0.5, 0.3595], ["Si", 0.6667, 0.8333, 0.3595], ["Si", 0.5, 1.0, 0.3595], ["Si", 0.6667, 0.3333, 0.3595], ["Si", 0.8333, 0.6667, 0.3595], ["Si", 0.8333, 0.1667, 0.3595], ["C", 0.1667, 0.6667, 0.3464], ["C", 0.3333, 0.0, 0.3464], ["C", 0.1667, 0.1667, 0.3464], ["C", 0.3333, 0.5, 0.3464], ["C", 0.5, 0.8333, 0.3464], ["C", 0.5, 0.3333, 0.3464], ["C", 0.6667, 0.6667, 0.3464], ["C", 0.8333, 0.0, 0.3464], ["C", 0.6667, 0.1667, 0.3464], ["C", 0.8333, 0.5, 0.3464], ["C", 0.0, 0.8333, 0.3464], ["C", 0.0, 0.3333, 0.3464], ["H", 0.1667, 0.6667, 0.3243], ["H", 0.3333, 0.0, 0.3243], ["H", 0.1667, 0.1667, 0.3243], ["H", 0.3333, 0.5, 0.3243], ["H", 0.5, 0.8333, 0.3243], ["H", 0.5, 0.3333, 0.3243], ["H", 0.6667, 0.6667, 0.3243], ["H", 0.8333, 0.0, 0.3243], ["H", 0.6667, 0.1667, 0.3243], ["H", 0.8333, 0.5, 0.3243], ["H", 0.0, 0.8333, 0.3243], ["H", 0.0, 0.3333, 0.3243], ["Si", 0.0001, 0.499, 0.0025], ["Si", 0.1653, 0.8328, 0.0013], ["Si", 0.9803, 0.9834, 0.9963], ["Si", 0.1647, 0.333, 0.9996], ["Si", 0.3316, 0.6686, 0.9999], ["Si", 0.3334, 0.1671, 0.9982], ["Si", 0.501, 0.4963, 0.9994], ["Si", 0.6597, 0.8269, 0.0014], ["Si", 0.499, 0.9996, 0.0005], ["Si", 0.6651, 0.3305, 0.0003], ["Si", 0.83, 0.6585, 0.0017], ["Si", 0.8383, 0.1719, 0.9996], ["C", 0.1658, 0.667, 0.014], ["C", 0.3327, 0.0013, 0.0129], ["C", 0.1586, 0.159, 0.0093], ["C", 0.3337, 0.4997, 0.0116], ["C", 0.4973, 0.8326, 0.0135], ["C", 0.4983, 0.3305, 0.0133], ["C", 0.6649, 0.663, 0.0137], ["C", 0.8282, 0.9986, 0.012], ["C", 0.6676, 0.1653, 0.0123], ["C", 0.8314, 0.4948, 0.0142], ["C", 0.9962, 0.8302, 0.0123], ["C", 0.0018, 0.3328, 0.0146], ["Si", 0.1669, 0.6668, 0.0526], ["Si", 0.3335, 0.0009, 0.0521], ["Si", 0.1643, 0.1643, 0.0508], ["Si", 0.3335, 0.5, 0.0516], ["Si", 0.4993, 0.8333, 0.0524], ["Si", 0.4997, 0.3327, 0.0521], ["Si", 0.6659, 0.6653, 0.0525], ["Si", 0.8331, 0.0004, 0.0517], ["Si", 0.667, 0.1664, 0.052], ["Si", 0.8325, 0.4987, 0.0528], ["Si", 0.9994, 0.8335, 0.052], ["Si", 0.0004, 0.3329, 0.0528], ["C", 0.1667, 0.5, 0.0652], ["C", 0.3333, 0.8333, 0.0652], ["C", 0.1667, 1.0, 0.0652], ["C", 0.3333, 0.3333, 0.0652], ["C", 0.5, 0.6667, 0.0652], ["C", 0.5, 0.1667, 0.0652], ["C", 0.6667, 0.5, 0.0652], ["C", 0.8333, 0.8333, 0.0652], ["C", 0.6667, 1.0, 0.0652], ["C", 0.8333, 0.3333, 0.0652], ["C", 0.0, 0.6667, 0.0652], ["C", 0.0, 0.1667, 0.0652], ["Si", 0.1667, 0.5, 0.1045], ["Si", 0.3333, 0.8333, 0.1045], ["Si", 0.1667, 1.0, 0.1045], ["Si", 0.3333, 0.3333, 0.1045], ["Si", 0.5, 0.6667, 0.1045], ["Si", 0.5, 0.1667, 0.1045], ["Si", 0.6667, 0.5, 0.1045], ["Si", 0.8333, 0.8333, 0.1045], ["Si", 0.6667, 1.0, 0.1045], ["Si", 0.8333, 0.3333, 0.1045], ["Si", 0.0, 0.6667, 0.1045], ["Si", 0.0, 0.1667, 0.1045], ["C", 0.1667, 0.6667, 0.1175], ["C", 0.3333, 0.0, 0.1175], ["C", 0.1667, 0.1667, 0.1175], ["C", 0.3333, 0.5, 0.1175], ["C", 0.5, 0.8333, 0.1175], ["C", 0.5, 0.3333, 0.1175], ["C", 0.6667, 0.6667, 0.1175], ["C", 0.8333, 0.0, 0.1175], ["C", 0.6667, 0.1667, 0.1175], ["C", 0.8333, 0.5, 0.1175], ["C", 0.0, 0.8333, 0.1175], ["C", 0.0, 0.3333, 0.1175], ["Si", 0.1667, 0.6667, 0.1567], ["Si", 0.3333, 0.0, 0.1567], ["Si", 0.1667, 0.1667, 0.1567], ["Si", 0.3333, 0.5, 0.1567], ["Si", 0.5, 0.8333, 0.1567], ["Si", 0.5, 0.3333, 0.1567], ["Si", 0.6667, 0.6667, 0.1567], ["Si", 0.8333, 0.0, 0.1567], ["Si", 0.6667, 0.1667, 0.1567], ["Si", 0.8333, 0.5, 0.1567], ["Si", 0.0, 0.8333, 0.1567], ["Si", 0.0, 0.3333, 0.1567], ["C", 1.0, 0.5, 0.1696], ["C", 0.1667, 0.8333, 0.1696], ["C", 0.0, 0.0, 0.1696], ["C", 0.1667, 0.3333, 0.1696], ["C", 0.3333, 0.6667, 0.1696], ["C", 0.3333, 0.1667, 0.1696], ["C", 0.5, 0.5, 0.1696], ["C", 0.6667, 0.8333, 0.1696], ["C", 0.5, 1.0, 0.1696], ["C", 0.6667, 0.3333, 0.1696], ["C", 0.8333, 0.6667, 0.1696], ["C", 0.8333, 0.1667, 0.1696], ["Si", 1.0, 0.5, 0.2089], ["Si", 0.1667, 0.8333, 0.2089], ["Si", 0.0, 0.0, 0.2089], ["Si", 0.1667, 0.3333, 0.2089], ["Si", 0.3333, 0.6667, 0.2089], ["Si", 0.3333, 0.1667, 0.2089], ["Si", 0.5, 0.5, 0.2089], ["Si", 0.6667, 0.8333, 0.2089], ["Si", 0.5, 1.0, 0.2089], ["Si", 0.6667, 0.3333, 0.2089], ["Si", 0.8333, 0.6667, 0.2089], ["Si", 0.8333, 0.1667, 0.2089], ["C", 0.1667, 0.6667, 0.222], ["C", 0.3333, 0.0, 0.222], ["C", 0.1667, 0.1667, 0.222], ["C", 0.3333, 0.5, 0.222], ["C", 0.5, 0.8333, 0.222], ["C", 0.5, 0.3333, 0.222], ["C", 0.6667, 0.6667, 0.222], ["C", 0.8333, 0.0, 0.222], ["C", 0.6667, 0.1667, 0.222], ["C", 0.8333, 0.5, 0.222], ["C", 0.0, 0.8333, 0.222], ["C", 0.0, 0.3333, 0.222], ["H", 0.1667, 0.6667, 0.2442], ["H", 0.3333, 0.0, 0.2442], ["H", 0.1667, 0.1667, 0.2442], ["H", 0.3333, 0.5, 0.2442], ["H", 0.5, 0.8333, 0.2442], ["H", 0.5, 0.3333, 0.2442], ["H", 0.6667, 0.6667, 0.2442], ["H", 0.8333, 0.0, 0.2442], ["H", 0.6667, 0.1667, 0.2442], ["H", 0.8333, 0.5, 0.2442], ["H", 0.0, 0.8333, 0.2442], ["H", 0.0, 0.3333, 0.2442], ["O", 0.035, 0.414, 0.9218], ["Ti", 0.9995, 0.5425, 0.9012], ["O", 0.4193, 0.5073, 0.9155], ["O", 0.4023, 0.9598, 0.7414], ["Ti", 0.5618, 0.3997, 0.8425], ["O", 0.2946, 0.7453, 0.8434], ["O", 0.3495, 0.1837, 0.9643], ["Si", 0.3317, 0.1508, 0.8042], ["O", 0.6641, 0.8132, 0.6015], ["O", 0.0456, 0.8028, 0.6544], ["O", 0.8822, 0.5483, 0.6414], ["O", 0.8018, 0.0324, 0.6514], ["Si", 0.3959, 0.0703, 0.8572], ["O", 0.1835, 0.7214, 0.9173], ["Ti", 0.5579, 0.64, 0.8953], ["O", 0.7364, 0.2353, 0.6517], ["O", 0.4879, 0.7491, 0.8798], ["Ti", 0.0574, 0.4533, 0.686], ["O", 0.8295, 0.2181, 0.8239], ["O", 0.0127, 0.5126, 0.6], ["O", 0.7182, 0.9115, 0.9208], ["O", 0.9189, 0.9311, 0.9632], ["Ti", 0.4688, 0.0512, 0.7085], ["Ti", 0.3062, 0.825, 0.9462], ["O", 0.5162, 0.5312, 0.7], ["O", 0.7126, 0.6837, 0.9257], ["O", 0.7625, 0.0593, 0.8748], ["Si", 0.7725, 0.1377, 0.6728], ["O", 0.679, 0.3438, 0.6027], ["O", 0.3251, 0.4385, 0.6493], ["O", 0.104, 0.8242, 0.745], ["Si", 0.0142, 0.3574, 0.953], ["O", 0.8883, 0.7574, 0.7], ["O", 0.9475, 0.1442, 0.9155], ["O", 0.0292, 0.5459, 0.8132], ["O", 0.0095, 0.5783, 0.7021], ["Ti", 0.95, 0.677, 0.7251], ["O", 0.5829, 0.8932, 0.8316], ["O", 0.3654, 0.9993, 0.9219], ["O", 0.5007, 0.289, 0.6474], ["O", 0.8168, 0.6762, 0.6002], ["Si", 0.9164, 0.0956, 0.625], ["O", 0.68, 0.1426, 0.9202], ["O", 0.7669, 0.5343, 0.7356], ["O", 0.5313, 0.53, 0.6022], ["O", 0.4547, 0.3198, 0.81], ["O", 0.2389, 0.7596, 0.6498], ["Si", 0.7754, 0.0725, 0.908], ["Si", 0.3662, 0.1459, 0.6348], ["O", 0.0584, 0.2136, 0.6418], ["Ti", 0.6953, 0.3664, 0.6402], ["O", 0.2312, 0.9934, 0.8693], ["O", 0.7207, 0.4766, 0.6784], ["Si", 0.7654, 0.8346, 0.9448], ["Ti", 0.1611, 0.7379, 0.818], ["O", 0.0111, 0.7116, 0.883], ["O", 0.0421, 0.9468, 0.9132], ["O", 0.1849, 0.3754, 0.6012], ["O", 0.6655, 0.3286, 0.9661], ["Ti", 0.8536, 0.6778, 0.6653], ["O", 0.2222, 0.2243, 0.9153], ["Ti", 0.6181, 0.4401, 0.71], ["Si", 0.6755, 0.6757, 0.6136], ["O", 0.5193, 0.2412, 0.7129], ["Ti", 0.5279, 0.149, 0.9372], ["O", 0.3374, 0.1695, 0.603], ["Si", 0.4582, 0.8365, 0.8554], ["Si", 0.0666, 0.1052, 0.903], ["O", 0.5239, 0.9757, 0.6021], ["Ti", 0.071, 0.6499, 0.6269], ["Ti", 0.4209, 0.832, 0.6291], ["O", 0.0982, 0.4738, 0.6474], ["O", 0.156, 0.3464, 0.9651], ["O", 0.6435, 0.8038, 0.968], ["O", 0.5771, 0.5463, 0.8659], ["O", 0.5285, 0.3231, 0.9236], ["O", 0.8786, 0.9599, 0.827], ["O", 0.97, 0.0045, 0.605], ["O", 0.9614, 0.4401, 0.8693], ["O", 0.9175, 0.26, 0.6896], ["Ti", 0.0543, 0.9932, 0.8387], ["O", 0.175, 0.8369, 0.9672], ["O", 0.8197, 0.6336, 0.9683], ["Ti", 0.8916, 0.4053, 0.8343], ["O", 0.2965, 0.9438, 0.691], ["O", 0.1431, 0.8054, 0.6021], ["O", 0.3885, 0.0023, 0.6401], ["O", 0.2537, 0.8095, 0.7856], ["O", 0.0537, 0.0981, 0.8698], ["O", 0.6311, 0.0514, 0.6928], ["Ti", 0.3735, 0.3393, 0.937], ["Ti", 0.705, 0.5012, 0.9424], ["O", 0.477, 0.7463, 0.6562], ["O", 0.182, 0.134, 0.8165], ["O", 0.486, 0.2412, 0.8646], ["O", 0.8286, 0.497, 0.9185], ["O", 0.507, 0.482, 0.9655], ["O", 0.7054, 0.6845, 0.6465], ["O", 0.241, 0.5178, 0.6966], ["O", 0.8543, 0.1672, 0.6027], ["O", 0.3323, 0.6939, 0.9662], ["O", 0.296, 0.0744, 0.7739], ["Si", 0.2258, 0.9144, 0.6597], ["O", 0.3805, 0.0549, 0.8236], ["Ti", 0.7695, 0.0374, 0.8378], ["Ti", 0.4083, 0.5738, 0.6763], ["Ti", 0.1464, 0.8676, 0.8992], ["O", 0.4718, 0.9839, 0.8691], ["O", 0.0064, 0.4892, 0.969], ["O", 0.7389, 0.438, 0.8342], ["O", 0.2196, 0.0682, 0.6531], ["Si", 0.1702, 0.3789, 0.634], ["O", 0.8729, 0.2065, 0.9658], ["Si", 0.2607, 0.9164, 0.7609], ["O", 0.065, 0.832, 0.8268], ["O", 0.4903, 0.0001, 0.9661], ["O", 0.3349, 0.6877, 0.6026]]}, "definitions": "The barrier for holes is the channel's valence edge less the insulator's, and that for electrons is the insulator's conduction edge less the channel's. By our own rule, the glass's valence edge passes over one filled level for every 20 anions, which in oxides usually puts it 0.2 to 0.7 eV under the highest, and with nitrogen can put it further. Its conduction edge passes over up to as many empty levels that are spread over fewer than ten atoms.", "notes_on_the_results": {"known_limit": "Against 12 measured cases on GaN and SiC, ten of this method's conduction edges were within about 0.8 eV, as often high as low. MgO's was about 3 eV too low, and that of an oxide of Al and Ti 1.5 eV too high. So a change in the barrier for electrons between insulators was no better than predicting none. "}, "run_times": ["r²SCAN and HSE06 on the channel's crystal (8 atoms): 8 s on 16 vCPUs (Intel Xeon).", "melt, quench and vibrations of the glass with PET-MAD, 6 runs (105 atoms): 3,016 to 3,149 s each on 4 vCPUs (AMD EPYC).", "r²SCAN relaxation of the glass in the DFT code, 6 runs (105 atoms): 225 to 812 s each on 16 vCPUs (AMD EPYC, Intel Xeon).", "levels of the glass in the DFT code, once with HSE06 and twice with dielectric-dependent PBE0, 6 runs (105 atoms): 251 to 456 s each on 16 vCPUs (AMD EPYC, Intel Xeon).", "melt and quench of the insulator on the channel with PET-MAD, 10 runs (285 atoms): 754 to 2,300 s each on 16 vCPUs (AMD EPYC, Intel Xeon).", "r²SCAN relaxation of the stack in the DFT code, 10 runs (381 atoms): 159 to 376 s each on 16 vCPUs (AMD EPYC, Intel Xeon)."]}